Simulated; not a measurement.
{"formula": "In3O4F", "space_group": "Cc", "property": "relaxed structure and formation energy", "method": {"name": "r²SCAN", "program": "dft", "known_error": "On oxides and halides in our tests, it missed measured formation enthalpies by 0.07 eV per atom and volumes by 1% on average. Its competing phases and elements may have used any of our builds. Put on one zero, their energies agreed within 0.13 meV per atom in nine of ten, but about one magnetic run in fifty ended in another state."}, "notes": ["A learned potential took the relaxation's first steps, and DFT finished it. No distortion of lower symmetry was looked for, except any that an order of spins or orbitals brings, so the crystal may be unstable against one.", "The hull is built from a list of measured and predicted phases of these elements, in the same method. Most of those were relaxed by a learned potential and then loosely by DFT, which in a few left the potential's cell as it was.", "A label such as In1 counts that element's sites, in the structure's order.", "The formation energy is relative to tetragonal In, O₂ molecules and F₂ molecules.", "Our list of phases has no other structure of this formula, so none was compared.", "The gap of an oxide of Zn, Cd, In or tetravalent Sn in r²SCAN is often half the real one."], "values": {"formation_energy_eV_per_atom": -1.937, "energy_above_hull_meV_per_atom": 84, "cohesive_energy_eV_per_atom": 4.37, "band_gap_eV": 1.78, "gap_is_direct": true, "least_direct_gap_eV": 1.78, "density_g_per_cm3": 6.59, "volume_Å3_per_atom": 13.45, "magnetic_order": "none", "dimensions_of_bonding": 3, "is_polar": true, "nearest_neighbours_Å": {"In–O": 2.04, "In–F": 2.16}, "neighbours": {"In1": "5 O at 2.11 to 2.19 Å and 1 F at 2.32 Å", "In2 and In3": "5 O at 2.04 to 2.38 Å and 1 F at 2.16 to 2.23 Å [InO₅F octahedron, uneven bonds, angles 76 to 108°]", "O1, O3 and O4": "4 In at 2.12 to 2.38 Å", "O2": "3 In (1 at 2.04, 1 at 2.08 and 1 at 2.11 Å)", "F": "3 In (1 at 2.16, 1 at 2.23 and 1 at 2.32 Å)"}, "shortest_distances_of_other_pairs_Å": {"In–In": 3.0}, "lowest_mixture_of_other_formulas": [{"formula": "In2O3", "space_group": "Ia-3", "share_of_atoms": 0.625, "formation_energy_eV_per_atom": -1.851, "structure_is_from": "the Materials Project"}, {"formula": "InOF", "space_group": "Fddd", "share_of_atoms": 0.375, "formation_energy_eV_per_atom": -2.304, "structure_is_from": "the Materials Project"}], "energy_above_that_mixture_meV_per_atom": 84}, "structure": {"cell": {"a": 11.121, "b": 5.526, "c": 7.474, "beta": 110.4}, "sites": [["In", "4a", 0, 0.004, 0], ["In", "4a", 0.1108, 0.4925, 0.2129], ["In", "4a", 0.3568, 0.0183, 0.2698], ["O", "4a", 0.0608, 0.3426, 0.4391], ["O", "4a", 0.1789, 0.1661, 0.1466], ["O", "4a", 0.4058, 0.1678, 0.5511], ["O", "4a", 0.4883, 0.3032, 0.2424], ["F", "4a", 0.298, 0.3435, 0.8416]], "relaxed_in": "r²SCAN", "before_relaxation": {"source": "a calculated one from the Alexandria database", "space_group": "Cc", "cell": {"a": 11.272, "b": 5.608, "c": 7.582, "beta": 110.24}, "sites": [["In", "4a", 0, 0.004, 0], ["In", "4a", 0.1092, 0.4912, 0.2106], ["In", "4a", 0.3562, 0.0188, 0.2697], ["O", "4a", 0.059, 0.3425, 0.4378], ["O", "4a", 0.1783, 0.1653, 0.1468], ["O", "4a", 0.4057, 0.1676, 0.5507], ["O", "4a", 0.4881, 0.3029, 0.2423], ["F", "4a", 0.2963, 0.3442, 0.8399]]}}, "notes_on_the_results": {"notes": ["Through its 5 O and 1 F, In1 shares edges with 4 In, and corners with 8 In (In–O/F–In 119 to 142°). Through their 5 O and 1 F, In2 and In3 each share a face with 1 In, edges with 3 In, and corners with 7 In (In–O/F–In 121 to 142°).", "No moments survive from a start with parallel spins.", "The band gap is direct, at Γ."]}, "run_times": {"relaxation_and_ground_state": ["The learned potential PET-MAD, first guess at the structure, which DFT may not use (16 atoms): 9 s on 4 vCPUs (Intel Xeon).", "r²SCAN single point (16 atoms, 48 k-points, spin-polarised): 26 s on 4 vCPUs (AMD EPYC).", "r²SCAN single point (16 atoms, 200 k-points): 11 s on 16 vCPUs (AMD EPYC).", "r²SCAN relaxation (16 atoms, 48 k-points, 4 steps): 6 s on 16 vCPUs (AMD EPYC).", "r²SCAN single point with band energies (16 atoms, 48 k-points, bands at 88 k-points): 14 s on 16 vCPUs (AMD EPYC).", "r²SCAN single point with band energies, 2 runs (16 atoms, 48 k-points): 18 s (bands at 20 k-points) and 20 s (bands at 15 k-points) on 4 vCPUs (AMD EPYC).", "Together these used 13 vCPU-minutes."]}}